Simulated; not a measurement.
{"formula": "MgNiP2O7", "space_group": "C2", "property": "effective masses", "method": {"name": "r²SCAN+U without spin–orbit coupling or phonons, as the bare bands' conductivity masses, averaged over each edge's carriers at 300 K", "program": "The DFT code and BoltzTraP2 26.3.1"}, "notes": ["A carrier's mass is the harmonic mean over directions.", "The distance to the next band is the least at one k-point, among the states within 0.1 eV of the edge.", "The moments are held in their order, which a real crystal may have lost at 300 K. Another order, even of nearly the same energy, can halve or double a heavy mass.", "Values are capped at 50 mₑ. A heavier mass is only rough, and the interpolation's noise can make it far too light.", "These masses can depend strongly on the U, and with the same U two codes differed by a quarter in one of our tests. Real carriers in such a crystal may hop as small polarons, which are left out.", "The remaining notes are on the crystal's structure and ground state.", "In our tests on oxides of divalent Mn or Ni, the gap in r²SCAN with a U was mostly too narrow, by up to 1.8 eV.", "r²SCAN+U can choose the wrong magnetic order, or give one to a crystal that really has none."], "caution": "Some of these results are doubtful; see the notes after them.", "structure": {"cell": {"a": 6.447, "b": 8.27, "c": 4.492, "beta": 103.3}, "sites": [["Mg", "2a", 0, 0, 0], ["Ni", "2a", 0, 0.3738, 0], ["P", "4c", 0.2197, 0.692, 0.4071], ["O", "2b", 0, 0.709, 0.5], ["O", "4c", 0.12, 0.1868, 0.2853], ["O", "4c", 0.2217, 0.5372, 0.2256], ["O", "4c", 0.2332, 0.8433, 0.2179]], "relaxed_in": "r²SCAN+U (U = 2.4 eV on Ni)", "starting_structure": "a calculated one from the Materials Project"}, "values": {"electron_mass_mₑ": "over 50", "electron_masses_by_direction_mₑ": {"along a": 44, "along b": "over 50", "normal to the ab plane": "over 50"}, "electron_density_of_states_mass_mₑ": 24, "effective_density_of_conduction_states_at_300_K_per_cm3": 3e+21, "distance_to_the_next_conduction_band_of_its_spin_eV": 0.16, "hole_mass_mₑ": 12, "hole_masses_by_direction_mₑ": {"along b": 8.4, "at 4° from a": 12, "at 4° from the normal to the ab plane": 18}, "hole_density_of_states_mass_mₑ": 17, "effective_density_of_valence_states_at_300_K_per_cm3": 1.8e+21, "distance_to_the_next_valence_band_of_its_spin_eV": 0.0}, "ground_state": {"method": "r²SCAN+U", "program": "dft", "energy_above_hull_meV_per_atom": 7, "magnetic_order": "antiferromagnetic"}, "notes_on_the_results": {"notes": ["Electrons: 43.9 mₑ along a, 51 along b and 710 normal to the ab plane, with a harmonic mean of 69. Their density-of-states mass, with all bands and valleys, is 24.4 mₑ. At the edge's own wavevector, the next band of its spin lies 0.28 eV higher. Among the states within 0.1 eV of the edge, that vertical distance falls to about 0.16 eV.", "The magnetic cell is twice as large as the crystal's primitive cell. That folds the bands, so the next band can be the same one, brought from another wavevector."], "on_the_method": {"known_error": "We have no test on magnets or on bands as narrow as its electrons' and holes', whose masses depend strongly on the functional and the U, and whose real carriers often hop as small polarons."}}, "run_times": {"this_property": ["r²SCAN+U single point with band energies, 6 runs (22 atoms, 180 k-points, spin-polarised): from 46 s (bands at 1 k-point) to 2.9 min (bands at 300 k-points) on 16 vCPUs, summing to 12 min.", "BoltzTraP2, band interpolation and Boltzmann transport (22 atoms, 16 bands, 362 irreducible k-points): 10 s on 4 vCPUs (AMD EPYC).", "Together these used 3.1 vCPU-hours."]}}